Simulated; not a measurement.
{"formula": "La4Si2O7Se3", "space_group": "I4_1/amd", "property": "point defect", "of": {"defect": "Mg on La's site", "site": ["La", "16h", 0, 0.0094, 0.3343]}, "method": {"name": "r²SCAN supercell at one k-point, searched from several starting structures in PBEsol, corrected for its size, and set against HSE06's band edges", "program": "VASP 6.6.1, with our DFT code for the band edges and the permittivity, and pydefect 0.10.1 for the correction", "known_error": "Twenty-four acceptors' levels were 0.26 eV from measured ones on average, and mostly too deep, and localised holes were up to 0.8 eV too deep; formation energies were 0.5 eV off for Schottky and Frenkel pairs, nearly all in halides, and a like calculation of neutral oxygen vacancies was 0.8 eV off."}, "notes": ["Charges from +1 to −1 were calculated, in a supercell of 64 atoms whose images lie 11.4 Å apart. There, at one mean-value k-point, away from Γ, VASP relaxed eleven defect structures with PBEsol, and then, with r²SCAN, the best at each charge that the defect held. A relaxation stops, often at its first step in the second functional, once it is predicted to gain under 4 meV more in the first or 8 meV in the second, and that gain is counted. One that runs out of steps may have up to 50 meV left. The size correction (after Kumagai and Oba) uses a static permittivity of 17.6 to 18.1 by axis. Of two sites it is on the one that is lowest at a charge of −1, by 0.36 eV in PBEsol. Its other charges were started only there, and on another site its levels may differ.", "The remaining notes are on the crystal's structure and ground state.", "The gap in r²SCAN is typically 20 to 30% too narrow, by our tests."], "caution": "Some of these results are doubtful; see the notes after them.", "values": {"host_band_gap_eV": 3.33, "stable_charges": [1, 0, -1], "transition_levels": [{"charges": "+1/0", "above_valence_band_eV": null, "below_conduction_band_eV": null}, {"charges": "0/-1", "above_valence_band_eV": 0.77, "below_conduction_band_eV": 2.56, "kind": "hole localised at the defect"}], "formation_energy_with_fermi_level_at_valence_band_top_eV": {"+1": 1.45, "0": 1.76, "-1": 2.53}, "formation_energy_with_fermi_level_in_mid_gap_eV": 0.86, "growth_for_these_energies": {"favours_the_defect": "most", "chemical_potentials_from_elements_at_0_K_eV": {"Mg": -2.85, "La": -5.3}, "in_equilibrium_with": ["solid La₂SiO₄Se from the Materials Project", "solid LaSe₂ from the Materials Project", "solid MgSiO₃ from the Materials Project"]}, "unpaired_electrons": {"+1": 0, "0": 1, "-1": 0}, "capture_of_a_carrier": {"charge_before": 0, "captures": "electron", "zero_phonon_line_eV": 2.56, "relaxation_energy_eV": 0.65, "mean_phonon_energy_meV": 25, "huang_rhys_factor": 26.2, "classical_barrier_to_nonradiative_capture_eV": 1.42, "emission_peak_if_radiative_eV": 1.92, "emission_width_at_300_K_eV": 0.45}}, "structure": {"origin_choice": 2, "cell": {"a": 12.307, "c": 14.75}, "sites": [["La", "16g", 0.1719, 0.4219, 0.875], ["La", "16h", 0, 0.0094, 0.3343], ["Si", "16h", 0, 0.1266, 0.0944], ["O", "8e", 0, 0.25, 0.1376], ["O", "16h", 0, 0.0274, 0.1698], ["O", "32i", 0.1155, 0.1098, 0.0421], ["Se", "4a", 0, 0.75, 0.125], ["Se", "4b", 0, 0.25, 0.375], ["Se", "16f", 0.3529, 0, 0]], "relaxed_in": "r²SCAN", "starting_structure": "a calculated one from the Materials Project"}, "ground_state": {"method": "r²SCAN", "program": "our DFT code", "energy_above_hull_meV_per_atom": 0, "magnetic_order": "none"}, "notes_on_the_results": {"notes": ["Aligned by the mean electrostatic potential, HSE06's valence-band top lies 0.29 eV below r²SCAN's, and its conduction-band bottom 0.32 eV above r²SCAN's, whose gap is 2.73 eV with the supercell's settings. Unless it is said below, a deep level stays put while those edges move, so its depth changes by that edge's shift.", "The level (+1/0) isn't settled, since if the localised hole comes out too deep, it comes out too near the valence band. The crossing (+1/−1) doesn't depend on that, and lies 0.54 eV above the valence-band top. At the level (0/−1) the hole is localised on a single Se (one with 3 La and 1 Mg neighbours). Its energy is taken from the orbital that it empties, in the distorted cell with that orbital filled, since r²SCAN would spread it out, and moves with the valence-band top from r²SCAN to HSE06.", "At a charge of −1, it has 2 O at 2.06 to 2.17 Å and 3 Se at 2.78 to 2.85 Å, where La had 3 O at 2.44 to 2.55 Å and 3 Se at 3.04 Å (of which 1 O is now 3.50 Å away and 1 Se is now 3.80 Å away), and lies 0.8 Å off the site. At a charge of +1, it has 3 O at 2.00 to 2.05 Å and 2 Se at 2.66 to 3.11 Å, where La had 3 O at 2.44 to 2.55 Å and 3 Se at 3.04 Å (of which 1 Se is now 3.56 Å away), and lies 0.6 Å off the site, and one Se atom has moved 1.1 Å towards the defect's site, and two Se have formed a bond of 2.42 Å. At a charge of 0 the defect has the localised hole. 69% of its orbital is on one Se. The Se's bond to Mg, of 2.79 Å, lengthens by 0.18 Å, and its 3 bonds to La, of 3.00 to 3.11 Å, lengthen by between 0.10 and 0.44 Å. The Se moves 0.26 Å relative to those neighbours.", "At a charge of 0 the defect can capture an electron from the conduction-band bottom, which frees 2.56 eV. The atoms then move, by 7.3 amu^½ Å in mass-weighted distance, and give 0.65 eV to phonons, so the emission peaks at 1.92 eV. Of that relaxation, 0.25 eV is the correction for the cell's size, mostly for the ions' polarisation beyond it. The motion and its forces are only those within the cell. By the forces that set off that motion, the phonons' mean energy is 25 meV, and so the Huang–Rhys factor is 26. That makes the band 0.30 eV wide at half its height in the cold, and 0.45 eV at 300 K. The two states' parabolas cross 1.4 eV up, which is the classical barrier to capture without light. Any error in HSE06's gap passes into these energies. Stiff modes rule the phonons' mean energy, so the Huang–Rhys factor is a lower bound. In our tests in GaN, this method's emission peaks were 0.15 to 0.9 eV too low.", "Much of the conduction-band bottom lies on La, whose 4f levels r²SCAN misplaces, so the defect's levels are less sure than usual.", "By this method a hole also traps itself in the perfect crystal, by 0.52 eV, so no more than the rest of its depth binds it to the defect.", "These numbers aren't settled, and are only for information. Counted from the valence-band top, the runs put the level (+1/0) at 0.31 eV.", "O₂ is taken as no richer than at 1000 K and 1 bar, and all else is at 0 K. With the Fermi level less than 0.80 eV below the conduction-band bottom its energy is below zero, so it would form until it had pushed the Fermi level back.", "The charge 0 is stable by only 0.23 eV, which is within this method's error, so it may not be stable at all. This Mg has no valence electron left to give once the defect's charge is −1, so at +1 the further holes are on the host's atoms. Only the nearest neighbours are listed, so longer bonds may be left out. HSE06 often makes so wide a gap too narrow, by a few tenths of an eV or, in the widest, by over 2 eV, so levels may lie further from one edge or both than is given, and one just inside the true gap may be missed. The edges' error also passes into the formation energies of charged states, and of those with a shallow or localised carrier."]}, "run_times": {"this_property": ["Our DFT code, r²SCAN single point (64 atoms, 2×2×2 k-mesh): 23 s on 4 vCPUs (AMD EPYC).", "Our DFT code, HSE06 single point with band energies (64 atoms, 2×2×2 k-mesh, bands at 1 k-point): 14 min on 32 vCPUs (AMD EPYC).", "Our DFT code, r²SCAN single point with band energies (64 atoms, 16 k-points, bands at 4 k-points): 23 s on 16 vCPUs (AMD EPYC).", "Our DFT code, r²SCAN DFPT Γ-point phonons, permittivity and Born charges with their ground state (64 atoms, 16 k-points, further k-points of its own for the field's response): 5.2 min on 16 vCPUs (AMD EPYC).", "pydefect, finite-size charge corrections, 23 runs: 2 to 4 s each on 4 vCPUs (AMD EPYC), summing to 62 s.", "Its runs, timed or not, include those on the perfect crystal, and any on an element, but not those behind its hull of competing phases."]}}